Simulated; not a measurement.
{"material": "amorphous SiO₂/largely crystalline HfO₂ with an oxide layer of Eu", "family": "dipole layers between amorphous silica and largely crystalline hafnia", "design": {"dopant": "Eu", "codopant": null, "share": 50}, "added_cations_1e14_per_cm2": {"Eu": 7.26}, "method": "Learned potentials made this structure. NEP89 quenched the two films, and PET-MAD relaxed them, and then, with every mass set to 25 u, melted the middle of the stack at 5000 K, held it at 3200 K for 4.5 ps, cooled it to 1400 K in 9 ps and then to 100 K, and relaxed it. r²SCAN in VASP at 420 eV (PAW, Γ point, dipole correction) then relaxed it for up to 12 steps, towards 0.12 eV/Å. Atoms tagged 0 stayed where the potentials put them, and those tagged 2 moved as one body. A threshold shift is the vacuum step of a blank, which is the same stack with a layer of HfO₂, less this stack's. The learned potential is poor for open 4f shells, so it melted Y in place of Eu, and only the DFT relaxation tells the two apart. There Eu is trivalent, with its 4f electrons held in the core, so their levels are left out of the gap. Our DFT code has no PAW file of Eu, Gd or Yb with 4f in the core, so VASP calculated these cells. The undoped ones are our DFT code's.", "check_against_measurements": "This method missed its check: for six elements, differences between mean shifts were 0.32 V off, where 0.25 was allowed and predicting no change gives 0.44. That supports a large change's direction, and not its size. The other quantities are unchecked. No measured shift was compared for Eu.", "limits": "There is no silicon channel, gate metal or fixed charge, and the layer was put at the interface by hand. The potentials have no explicit long-range electrostatics. PET-MAD's energies favour large dipoles more than r²SCAN's do, so it probably exaggerates differences between layers. The slab's free faces can set its gap. The melt's height is fixed by an assumed volume for each oxide, which the added thickness mostly repeats.", "note": "This is one small glass. Its step scatters from glass to glass by 0.6 to 1.2 V, depending on the layer, so only the mean of many is a prediction. A state's shares are of its weight inside VASP's PAW spheres, and another division would give other shares.", "zero_of_the_shifts": "The blank only adds HfO₂ to HfO₂, which should shift nothing, yet its vacuum step lies 0.26 ± 0.05 V from that of the stack with no layer, for an unknown cause. So the zero of these shifts is unsure by about that much, and those from the blank were mostly more negative than the measured ones.", "threshold_shift_of_all_cells_V": {"mean": -0.406, "standard_error": 0.071, "cells": 128, "mean_from_the_stack_with_no_layer": -0.141}, "r2SCAN": {"vacuum_step_hafnia_less_silica_eV": -2.381, "slab_gap_eV": 2.888, "highest_filled_state_shares": {"Si": 0.01, "O": 0.79, "Hf": 0.0, "Eu": 0.2}, "lowest_empty_state_shares": {"Si": 0.0, "O": 0.24, "Hf": 0.76, "Eu": 0.0}, "threshold_shift_V": 1.134, "largest_force_left_eV_per_angstrom": 0.088, "dopants": {"Eu": {"effective_coordination_number": 5.29, "oxygen_bond_angstrom": 2.298, "share_of_its_oxygens_on_Si": 0.42, "share_of_its_oxygens_on_Hf": 0.58}}, "Si_O_Si_bridges": 41, "oxygens_on_one_Si": 14, "O_O_bonds": 0}, "structure_from_the_learned_potentials": {"cell_angstrom": [10.5, 10.5, 29.0], "elements": "Si O O O O O O Si O Si O O Si O Si Si O O O O O O O Si O Si Si Si O Si O O Si O Si O O O Si Si O O O O O O Si Si O O O O O O Si Si O O O O O Si Si O O O O Si O Si O Si Hf O O Hf O O Hf Hf Hf O O Hf O O Hf O O O O O O Hf Hf O O Hf O O O O O O O O Hf O O Hf O O Hf Hf O O Hf O O O O O O Hf O Hf O O O Hf O O O Hf Hf Hf Hf O O O O O Hf Hf Eu O O O O Eu Eu O Eu O Eu Eu Eu O O O O O O Eu", "tags": "11101010101011101001100101010110001111101001011000011100110100110100000121111222111222112121221211121112111222122122121122212111121221212121222211111111111111111111", "positions_angstrom": [[7.23, 5.96, 13.404], [1.432, 1.958, 11.598], [1.241, 4.726, 15.848], [4.388, 4.452, 5.94], [2.716, 10.343, 10.611], [7.135, 4.186, 5.872], [9.371, 5.333, 10.046], [8.097, 5.47, 6.248], [7.033, 2.392, 12.066], [2.338, 1.19, 5.684], [6.658, 1.322, 9.664], [5.652, 2.505, 7.317], [5.547, 6.313, 8.974], [7.005, 6.392, 9.746], [9.668, 5.394, 11.592], [0.326, 8.301, 8.309], [8.283, 9.067, 11.451], [5.387, 7.601, 7.917], [7.51, 8.94, 6.85], [6.806, 7.409, 12.777], [0.21, 4.112, 11.745], [2.685, 3.723, 7.652], [7.8, 0.941, 7.441], [0.258, 2.696, 10.722], [9.202, 10.196, 5.295], [7.612, 2.316, 10.605], [0.176, 9.542, 5.626], [0.748, 6.019, 16.721], [9.549, 5.746, 5.547], [2.922, 1.362, 11.088], [1.864, 6.027, 13.38], [5.148, 8.707, 5.655], [6.307, 1.23, 8.089], [0.181, 9.492, 7.241], [1.922, 8.99, 10.767], [7.573, 6.084, 14.981], [9.556, 8.25, 9.321], [4.389, 6.235, 10.042], [7.948, 5.14, 9.302], [5.132, 10.328, 5.912], [8.446, 5.204, 12.63], [1.743, 5.409, 5.712], [5.978, 4.854, 8.153], [4.638, 2.897, 19.385], [0.517, 6.892, 7.519], [3.296, 2.039, 9.615], [6.281, 0.015, 14.846], [0.481, 6.482, 5.945], [0.49, 7.967, 5.159], [2.345, 2.781, 5.226], [3.814, 0.568, 5.366], [9.269, 2.058, 10.665], [1.631, 8.445, 9.26], [10.077, 6.992, 11.751], [2.765, 4.144, 6.082], [6.256, 7.944, 6.587], [7.451, 3.714, 9.818], [4.805, 10.026, 15.361], [8.501, 5.274, 7.823], [3.936, 1.475, 12.28], [6.557, 0.323, 5.249], [7.849, 10.387, 6.18], [7.69, 8.786, 12.936], [0.4, 9.304, 11.402], [1.267, 0.123, 5.054], [0.852, 2.73, 9.207], [5.297, 0.058, 7.537], [2.272, 2.344, 8.397], [1.971, 1.234, 7.267], [5.749, 4.013, 6.763], [7.004, 6.656, 5.968], [9.637, 8.402, 10.919], [9.96, 2.154, 23.51], [0.851, 2.635, 18.633], [2.546, 4.056, 20.258], [6.326, 7.616, 18.667], [6.781, 3.994, 20.213], [3.562, 3.902, 23.937], [2.119, 7.401, 22.415], [4.71, 5.651, 23.503], [4.756, 4.774, 20.287], [3.821, 6.909, 15.488], [6.094, 1.639, 14.958], [9.958, 5.653, 23.519], [5.96, 5.652, 21.918], [6.002, 0.4, 23.885], [0.361, 3.028, 16.646], [9.682, 4.287, 19.976], [8.81, 7.404, 23.946], [2.431, 9.468, 17.179], [8.813, 0.41, 23.945], [2.406, 0.52, 20.191], [8.811, 3.902, 23.941], [4.709, 9.148, 23.509], [0.66, 5.911, 19.664], [0.709, 9.146, 21.934], [8.312, 2.338, 19.027], [2.759, 2.196, 19.223], [5.037, 6.034, 18.956], [0.753, 3.904, 23.884], [2.178, 7.136, 20.386], [6.638, 9.941, 13.366], [1.384, 2.266, 15.071], [3.237, 9.15, 22.121], [6.067, 7.748, 16.621], [3.2, 1.8, 17.293], [1.755, 0.395, 15.87], [8.489, 2.154, 22.122], [0.753, 0.403, 23.884], [7.375, 7.403, 22.412], [10.16, 7.573, 19.642], [3.562, 7.401, 23.936], [9.96, 9.152, 23.521], [8.225, 4.382, 18.221], [8.488, 9.155, 22.134], [3.234, 5.651, 22.12], [5.108, 2.407, 16.606], [0.716, 2.152, 21.928], [6.299, 3.896, 17.255], [8.917, 3.115, 16.684], [0.708, 5.656, 21.932], [3.24, 2.15, 22.127], [6.003, 3.908, 23.884], [6.455, 1.94, 19.718], [3.562, 0.399, 23.94], [8.935, 9.072, 19.966], [9.915, 0.314, 19.618], [1.72, 6.511, 17.931], [10.186, 5.167, 17.728], [7.376, 0.404, 22.417], [0.044, 7.17, 15.843], [8.487, 5.654, 22.131], [6.002, 7.398, 23.88], [10.017, 2.266, 20.115], [7.373, 3.904, 22.412], [4.152, 8.525, 16.468], [4.708, 2.151, 23.516], [4.547, 8.65, 18.56], [5.962, 2.158, 21.933], [7.536, 10.057, 15.76], [0.752, 7.403, 23.893], [5.963, 9.147, 21.927], [2.124, 3.901, 22.411], [2.125, 0.4, 22.413], [8.349, 7.845, 16.077], [7.325, 0.281, 20.382], [8.092, 9.038, 18.156], [3.571, 4.168, 12.366], [4.372, 3.672, 15.263], [2.511, 8.935, 19.299], [1.914, 3.95, 13.615], [7.417, 7.662, 20.35], [0.834, 7.871, 13.625], [8.912, 8.471, 13.952], [5.498, 5.553, 15.799], [3.882, 6.248, 12.171], [5.26, 2.932, 13.11], [2.556, 8.002, 11.832], [0.029, 0.846, 16.723], [6.203, 1.17, 17.896], [7.676, 6.238, 17.892], [1.602, 9.674, 14.459], [5.808, 5.195, 13.41], [8.413, 0.702, 17.378]]}, "structure_after_r2SCAN": {"cell_angstrom": [10.5, 10.5, 29.0], "elements": "Si O O O O O O Si O Si O O Si O Si Si O O O O O O O Si O Si Si Si O Si O O Si O Si O O O Si Si O O O O O O Si Si O O O O O O Si Si O O O O O Si Si O O O O Si O Si O Si Hf O O Hf O O Hf Hf Hf O O Hf O O Hf O O O O O O Hf Hf O O Hf O O O O O O O O Hf O O Hf O O Hf Hf O O Hf O O O O O O Hf O Hf O O O Hf O O O Hf Hf Hf Hf O O O O O Hf Hf Eu O O O O Eu Eu O Eu O Eu Eu Eu O O O O O O Eu", "tags": "11101010101011101001100101010110001111101001011000011100110100110100000121111222111222112121221211121112111222122122121122212111121221212121222211111111111111111111", "positions_angstrom": [[7.3, 5.759, 13.444], [1.423, 1.876, 11.564], [1.315, 4.464, 15.922], [4.388, 4.452, 5.94], [2.724, 10.259, 10.578], [7.135, 4.186, 5.872], [9.359, 5.258, 10.022], [8.097, 5.47, 6.248], [7.118, 2.264, 12.078], [2.338, 1.19, 5.684], [6.655, 1.285, 9.665], [5.652, 2.505, 7.317], [5.54, 6.312, 8.97], [7.0, 6.366, 9.754], [9.709, 5.32, 11.549], [0.326, 8.301, 8.309], [8.298, 8.941, 11.504], [5.387, 7.601, 7.917], [7.51, 8.94, 6.85], [6.859, 7.224, 12.858], [0.237, 4.028, 11.679], [2.685, 3.723, 7.652], [7.8, 0.941, 7.441], [0.257, 2.628, 10.676], [9.202, 10.196, 5.295], [7.629, 2.257, 10.588], [0.176, 9.542, 5.626], [0.832, 5.758, 16.79], [9.549, 5.746, 5.547], [2.919, 1.271, 11.06], [1.866, 5.826, 13.351], [5.148, 8.707, 5.655], [6.307, 1.23, 8.089], [0.181, 9.492, 7.241], [1.934, 8.906, 10.779], [7.678, 5.825, 15.016], [9.551, 8.256, 9.32], [4.383, 6.202, 10.038], [7.921, 5.101, 9.29], [5.132, 10.328, 5.912], [8.532, 5.088, 12.632], [1.743, 5.409, 5.712], [5.978, 4.854, 8.153], [4.648, 2.598, 19.472], [0.517, 6.892, 7.519], [3.288, 2.002, 9.619], [6.359, -0.206, 14.938], [0.481, 6.482, 5.945], [0.49, 7.967, 5.159], [2.345, 2.781, 5.226], [3.814, 0.568, 5.366], [9.278, 1.989, 10.612], [1.625, 8.379, 9.274], [10.114, 6.912, 11.702], [2.765, 4.144, 6.082], [6.256, 7.944, 6.587], [7.427, 3.679, 9.846], [4.869, 9.858, 15.467], [8.501, 5.274, 7.823], [3.894, 1.333, 12.294], [6.557, 0.323, 5.249], [7.849, 10.387, 6.18], [7.74, 8.606, 12.983], [0.416, 9.244, 11.419], [1.267, 0.123, 5.054], [0.85, 2.712, 9.178], [5.297, 0.058, 7.537], [2.272, 2.344, 8.397], [1.971, 1.234, 7.267], [5.749, 4.013, 6.763], [7.004, 6.656, 5.968], [9.659, 8.34, 10.917], [9.952, 1.841, 23.56], [0.873, 2.337, 18.692], [2.523, 3.748, 20.316], [6.375, 7.319, 18.704], [6.783, 3.683, 20.32], [3.554, 3.59, 23.987], [2.112, 7.089, 22.465], [4.702, 5.338, 23.553], [4.79, 4.476, 20.344], [3.896, 6.704, 15.496], [6.233, 1.417, 15.068], [9.95, 5.341, 23.569], [5.952, 5.339, 21.968], [5.994, 0.088, 23.934], [0.473, 2.746, 16.681], [9.724, 3.986, 20.022], [8.802, 7.092, 23.996], [2.523, 9.212, 17.177], [8.806, 0.097, 23.995], [2.398, 0.24, 20.253], [8.803, 3.589, 23.99], [4.701, 8.836, 23.559], [0.694, 5.611, 19.721], [0.702, 8.834, 21.984], [8.328, 2.081, 19.11], [2.776, 1.905, 19.288], [5.101, 5.708, 19.008], [0.745, 3.592, 23.933], [2.199, 6.791, 20.467], [6.69, 9.756, 13.444], [1.502, 2.026, 15.115], [3.23, 8.837, 22.171], [6.131, 7.517, 16.683], [3.241, 1.539, 17.366], [1.915, 0.181, 15.893], [8.481, 1.842, 22.171], [0.746, 0.091, 23.933], [7.367, 7.091, 22.462], [10.204, 7.293, 19.71], [3.554, 7.089, 23.986], [9.953, 8.84, 23.57], [8.295, 4.083, 18.254], [8.48, 8.843, 22.184], [3.226, 5.339, 22.17], [5.18, 2.115, 16.684], [0.708, 1.84, 21.978], [6.397, 3.545, 17.37], [9.032, 2.838, 16.761], [0.7, 5.344, 21.982], [3.233, 1.838, 22.177], [5.995, 3.596, 23.934], [6.475, 1.65, 19.767], [3.554, 0.087, 23.99], [8.953, 8.764, 20.046], [9.902, 0.024, 19.649], [1.785, 6.25, 18.022], [10.241, 4.938, 17.801], [7.368, 0.092, 22.467], [0.164, 6.932, 15.915], [8.479, 5.342, 22.18], [5.994, 7.085, 23.929], [10.04, 1.98, 20.163], [7.365, 3.592, 22.462], [4.238, 8.288, 16.509], [4.701, 1.839, 23.566], [4.578, 8.307, 18.604], [5.955, 1.845, 21.983], [7.595, 9.778, 15.838], [0.744, 7.091, 23.943], [5.955, 8.835, 21.976], [2.116, 3.589, 22.461], [2.117, 0.088, 22.463], [8.459, 7.587, 16.14], [7.344, -0.006, 20.447], [8.112, 8.724, 18.257], [3.644, 4.0, 12.38], [4.454, 3.39, 15.372], [2.486, 8.611, 19.31], [1.891, 3.698, 13.528], [7.441, 7.349, 20.41], [0.886, 7.725, 13.647], [8.976, 8.276, 13.981], [5.581, 5.292, 15.89], [3.932, 6.127, 12.204], [5.321, 2.707, 13.178], [2.555, 7.914, 11.851], [0.173, 0.585, 16.745], [6.221, 0.857, 17.98], [7.674, 5.914, 17.92], [1.807, 9.509, 14.452], [5.886, 4.987, 13.459], [8.535, 0.43, 17.466]]}, "run_times": ["melt and quench of 2 cells with the learned potential PET-MAD, 64 runs (164 atoms): 2,331 to 5,099 s each on 4 vCPUs (AMD EPYC, Intel Xeon).", "r²SCAN relaxation in VASP, 128 runs (164 atoms): 930 to 4,250 s each on 16 vCPUs (AMD EPYC, Intel Xeon).", "HSE06 single point in VASP, 4 runs (164 atoms): 1,273 to 1,551 s each on 16 vCPUs (AMD EPYC)."]}